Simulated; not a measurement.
{"formula": "GaSe", "space_group": "P-6m2", "property": "self-trapping of a carrier as a small polaron", "of": {"carrier": "hole"}, "method": {"name": "r²SCAN+rVV10 supercell at one k-point, searched from several distortions in PBEsol, with the carrier's self-interaction avoided by taking its energy from an orbital of the distorted, neutral cell and its forces from a run with a twentieth of it, and corrected for the cell's size", "program": "VASP 6.6.1, with our DFT code for the permittivities, and pydefect 0.10.1 for the correction", "known_error": "In 34 cases in oxides and halides, of which only three were free holes, it agreed with measurement on whether a carrier traps itself."}, "notes": ["The remaining notes are on the crystal's structure and ground state.", "The gap in r²SCAN+rVV10 is typically 20 to 30% too narrow, by our tests."], "values": {"trapping_energy_eV": 0.0}, "structure": {"cell": {"a": 3.755, "c": 16.06}, "sites": [["Ga", "2g", 0, 0, 0.0757], ["Ga", "2h", "1/3", "2/3", 0.4243], ["Se", "2g", 0, 0, 0.3523], ["Se", "2i", "2/3", "1/3", 0.1478]], "relaxed_in": "r²SCAN+rVV10", "starting_structure": "a measured one from the Crystallography Open Database"}, "ground_state": {"method": "r²SCAN+rVV10", "program": "our DFT code", "energy_above_hull_meV_per_atom": 0, "magnetic_order": "none"}, "notes_on_the_results": {"notes": ["The supercell has 56 atoms, and its images lie 9.9 Å apart. In that cell, at one mean-value k-point, away from Γ, VASP relaxed six starting distortions with PBEsol, in which none bound the hole, and then the likeliest that hadn't stayed localised with r²SCAN+rVV10. In r²SCAN+rVV10, at that k-point, the undistorted cell's highest filled orbital is 68% on Se and 32% on Ga, counting only what lies within spheres about the atoms.", "No self-trapped hole was found. Held on and around one Ga (one with 1 Ga and 3 Se neighbours), it costs 0.7 eV more than a free one in PBEsol. From the likeliest other starting structure it spread too far to count as localised in both functionals, even when the forces that it exerts on the atoms were artificially increased. So the trapping energy is given as 0. A large polaron, wider than the cell, isn't ruled out.", "A starting distortion around a single atom was calculated for Se and Ga. A lower state may have been missed, since the starting structures covered one of the two sites of Ga."]}, "run_times": {"this_property": ["Our DFT code, r²SCAN single point, 2 runs (8 atoms): 8 s (72 k-points) and 13 s (300 k-points) on 4 vCPUs (AMD EPYC).", "Our DFT code, r²SCAN single point with band energies, 2 runs (8 atoms, 72 k-points): 10 s (bands at 3 k-points) and 17 s (bands at 56 k-points) on 4 vCPUs (AMD EPYC).", "Our DFT code, r²SCAN DFPT Γ-point phonons, permittivity and Born charges with their ground state (8 atoms, 128 k-points, 432-point k-mesh for the density and further k-points of its own for the field's response): 59 s on 16 vCPUs (AMD EPYC).", "pydefect, finite-size charge corrections: 3 s on 4 vCPUs (Intel Xeon)."]}}